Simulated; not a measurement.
{"formula": "Ba2Au3Zn4Al", "space_group": "P-4m2", "property": "orbital make-up of the electronic states", "method": {"name": "r²SCAN, with Löwdin's projections of the states", "program": "our DFT code", "known_error": "In our tests on 61 crystals, our DFT code and VASP agreed within 0.05 eV on a centre and 1 point on a share nine times in ten, but another choice of orbitals often changes a share by 10 to 60% of itself, and typically moves a centre by 0.1 eV, or by 0.3 for an early metal's d and 0.7 for a metal's p."}, "notes": ["Our DFT code projects the states on free atoms' orbitals, made orthogonal by Löwdin's method, and our own script averages over energy, so counts and shares are approximate.", "A shell's centre is the mean energy of the middle 80% of its filled states, over all its element's atoms, and its marks are the means around their 10% and 90% points. Its count includes its share of the bonds, so a formally empty shell has one too.", "In our tests against measurement (in arXiv:1505.05245 and arXiv:2007.11150), r²SCAN put the d states of Zn and Cd 1.6 to 3.2 eV too high.", "Energies are from the Fermi level, and states are counted down to −12 eV, or −17 for Ba 5p, Zn 3d and Al 3p. A shell may have gaps between its marks, so its centre is a mean and needn't be a level. Weight in a distant band can pull a mark far out, and the centre too.", "Densities of states are of both spins, and are converged to about 5%, except beside narrow peaks and in dips. Those at the Fermi level are averaged over about 0.1 eV, so beside a steep edge they take in its tail.", "The empty d shell of Ba is projected on for the shares, and not for the counts.", "The d shell of Ba is wide enough to take in part of the neighbours' states, so its weight at the Fermi level can be too high.", "These states are calculated without spin–orbit coupling, which would split Au 5d and Ba 5p."], "caution": "Some of these results are doubtful; see the notes after them.", "values": {"filled_shells": {"Ba 5p": {"electrons_per_atom": 6.0, "centre_eV": -13.7, "lower_mark_eV": -13.8, "upper_mark_eV": -13.2}, "Au 5d": {"electrons_per_atom": 9.8, "centre_eV": -4.8, "lower_mark_eV": -6.1, "upper_mark_eV": -4.0}, "Zn 3d": {"electrons_per_atom": 10.0, "centre_eV": -7.5, "lower_mark_eV": -7.7, "upper_mark_eV": -7.0}, "Al 3p": {"electrons_per_atom": 3.1, "centre_eV": -2.42, "lower_mark_eV": -6.8, "upper_mark_eV": -0.4}}, "states_at_the_fermi_level_per_eV_per_atom": 0.51, "mean_states_per_eV_per_atom_in_ranges_from_the_fermi_level": {"−1.5 to 0 eV": 0.37, "−0.3 to 0 eV": 0.4, "0 to 0.3 eV": 0.56, "0 to 1.5 eV": 0.48}, "shares_at_the_fermi_level_percent": {"Ba 5d": 34, "Al 3p": 14, "Au 5d": 4, "Zn 3d": 1, "the rest": 48}, "states_at_the_fermi_level_per_eV_per_atom_of_its_element": {"Ba 5d": 0.85, "Au 5d": 0.063, "Zn 3d": 0.007, "Al 3p": 0.71}}, "structure": {"cell": {"a": 4.528, "c": 10.991}, "sites": [["Ba", "2g", 0, 0.5, 0.2511], ["Au", "1a", 0, 0, 0], ["Au", "2g", 0, 0.5, 0.6264], ["Zn", "1c", 0.5, 0.5, 0.5], ["Zn", "1d", 0, 0, 0.5], ["Zn", "2g", 0, 0.5, 0.8748], ["Al", "1b", 0.5, 0.5, 0]], "relaxed_in": "r²SCAN", "starting_structure": "a calculated one from the Alexandria database"}, "ground_state": {"method": "r²SCAN", "program": "our DFT code", "energy_above_hull_meV_per_atom": 60, "magnetic_order": "none"}, "notes_on_the_results": {"notes": ["Within 1.5 eV of the Fermi level the density of states, per eV and atom and averaged over about 0.1 eV, is highest (0.63) at +0.30 eV. Within 1.5 eV of the Fermi level it is lowest (0.26) at the lower end of that range.", "The rest of the states lies in shells that aren't named, such as most elements' outer s, or in no orbital, as between the atoms. At the Fermi level it is so large that the named shells are a poor description. Most metals' empty p shells aren't projected on, so their neighbours' counts and shares take in part of that weight."]}, "run_times": {"this_property": ["Our DFT code, r²SCAN single point with density of states, 2 runs (10 atoms, 256 k-points, 1,350-point k-mesh for the density of states): 31 to 36 s each on 16 vCPUs (AMD EPYC).", "Of these, the runs added for the analysis of the shells (methods run: r²SCAN) used 8.3 vCPU-minutes.", "Of these, the runs added for the analysis of the Fermi level (methods run: r²SCAN) used 9.6 vCPU-minutes.", "A calculation may also rest on runs that weren't added for it."]}}